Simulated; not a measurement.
{"formula": "Hf2ZrAl", "space_group": "P4/mmm", "property": "optical response and colour of a metal", "method": {"name": "r²SCAN", "program": "dft", "known_error": "In our tests on 21 metals, its reflectance near 633 nm missed the measured one by 4 percentage points in the median, but by 19 to 28 in copper, TiN and AuAl₂, and in an earlier test by 38 in VN."}, "notes": ["The spectrum is that of independent particles, without local fields or spin–orbit coupling. The free electrons' damping isn't calculated, but taken as 0.1 eV. The transitions between bands are smeared by 0.1 eV, and their lifetimes, which would smooth peaks and dips, are left out.", "A reflectance is a flat surface's at normal incidence, and the colour is that of its mirror reflection in daylight. They and ε are means over polarisations. The film is free-standing and has that mean ε, and the sunlight is AM1.5G. The sphere is far smaller than the wavelength, and a value for a range is a mean over photon energy.", "The lowest plasmon is taken as the first energy at which ε₁ rises through zero with an ε₂ under 2, or under 5 if that zero is sharp. The strongest peak of energy loss can lie far higher. Over 8 eV ε₁ often grazes zero, so the plasmon can be many eV wide, and another zero could have counted. Its energy hasn't been tested against measurement."], "values": {"unscreened_plasma_energy_of_free_electrons_eV": 3.65, "least_unscreened_plasma_energy_over_polarisations_eV": 3.57, "polarisation_of_plasmon_and_onset": "none, as they are those of the mean ε", "lowest_plasmon_eV": 16.69, "interband_onset_eV": null, "reflectance_percent": {"450 nm": 58, "550 nm": 60, "633 nm": 58, "650 nm": 57}, "permittivity_at_633_nm": {"ε1": 0.27, "ε2": 26}, "interband_ε2": {"0.5 eV": 62, "0.75 eV": 59, "1 eV": 55, "1.25 eV": 41, "1.5 eV": 31, "2 eV": 26, "3 eV": 14, "5 eV": 7.3}, "colour_CIELAB": {"L*": 81, "a*": -1, "b*": 1, "C*": 2}, "sunlight_absorbed_by_an_opaque_piece_percent": 38, "daylight_through_a_10_nm_film_percent": 18, "width_of_hyperbolic_range_eV": 0.0, "absorption_of_a_small_sphere_in_water_um2_per_um3": {"400 to 700 nm": 13, "700 to 1350 nm": 4.2}, "mean_interband_ε2_from_800_to_2500_nm": 49}, "structure": {"cell": {"a": 4.339, "c": 4.342}, "sites": [["Hf", "2e", 0, 0.5, 0.5], ["Zr", "1a", 0, 0, 0], ["Al", "1c", 0.5, 0.5, 0]], "relaxed_in": "r²SCAN", "starting_structure": "a calculated one from the Alexandria database"}, "ground_state": {"method": "r²SCAN", "program": "dft", "energy_above_hull_meV_per_atom": 31, "magnetic_order": "none"}, "notes_on_the_results": {"notes": ["The free electrons' plasma energy is 3.65 eV (3.6 across c and 3.8 along c). The mean ε₁ first rises through zero at 0.47 eV, but with an ε₂ of 75 that is too damped to count as a plasmon. The lowest zero that is sharp, or has little loss, is the plasmon at 16.69 eV.", "Up to 8 eV, the mean ε₂ of the transitions between bands has local peaks of 62 at 0.5 eV, 6.8 at 6.2 eV and 8.6 at 7.6 eV. It is already over 1 at 0.3 eV, the lowest energy that is looked at, so no onset is given. A clear window, in which it stays under 1 just above the plasmon, is looked for only where the plasmon lies under 5 eV.", "At 633 nm, by axis, ε is 0.92 + 26i across c and −1.0 + 27i along c.", "The absorption of a small sphere of it in water has no strong, clear peak between 0.5 and 5 eV, but rises to 73 μm² per μm³ by 5 eV. The sphere's plasmon needs ε₁ near −3.5 and a small ε₂.", "From 1.74 eV to 2.10 eV, ε₁ is negative for one polarisation and positive for another, and that is the widest of several such stretches. But to count as hyperbolic it has to be larger in size than ε₂ in both, and no such range is 0.05 eV wide. Within that stretch it comes nearest at 1.84 eV, where ε is 1.6 + 25i across c and −2.3 + 25i along c."]}, "run_times": {"this_property": ["r²SCAN single point with independent-particle optics (4 atoms, 686 k-points, 74 bands, k·p interpolation between the k-points): 35 s on 4 vCPUs (AMD EPYC)."]}}